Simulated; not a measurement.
{"formula": "Nb3Mo2Ir", "space_group": "Cmmm", "property": "Mössbauer parameters", "of": {"nucleus": "193Ir"}, "method": {"name": "r²SCAN", "program": "dft", "known_error": "These runs use's own PAW data, which differ from the ground state's."}, "notes": ["Spin–orbit coupling is left out, which can move the gradients at and beside Ir. In our tests it moved some heavy elements' by next to nothing, and Bi's in Bi₂Se₃ by over half."], "structure": {"cell": {"a": 4.522, "b": 13.5, "c": 3.238}, "sites": [["Nb", "2a", 0, 0, 0], ["Nb", "4i", 0, 0.331, 0], ["Mo", "4j", 0, 0.164, 0.5], ["Ir", "2c", 0.5, 0, 0.5]], "relaxed_in": "r²SCAN", "starting_structure": "a calculated one from the Alexandria database"}, "values": {"sites": {"Ir": {"isomer_shift_mm_per_s": 1.47, "quadrupole_splitting_mm_per_s": 3.71, "Vzz_1e21_V_per_m2": 24.0, "asymmetry": 0.13, "Vzz_axis": "along c"}}}, "ground_state": {"method": "r²SCAN", "program": "dft", "energy_above_hull_meV_per_atom": 11, "magnetic_order": "none"}, "notes_on_the_results": {"notes": ["The parameters are for atoms at rest. Velocities are for the γ ray of 73 keV. The splitting has the sign of eQVzz, for the ground level's tabulated quadrupole moment Q of +751 mb (Stone, IAEA, INDC(NDS)-0833, 2021).", "By Löwdin's projections in the DFT code, Ir's d orbitals hold 7.86 electrons, and dxy + dx²−y² − (dxz + dyz)/2 − dz² is −0.03, with z along the axis of Vzz. These counts move charge from anions to cations, so they compare only between sites with like neighbours, and to about 0.03 electron. A positive imbalance makes Vzz more positive, but uneven p orbitals, which aren't counted, often outweigh it.", "The isomer shift is against Ir metal, from the density at the nucleus by a straight line that is fitted to the measured shifts of 7 sites. So few sites make the known error itself unsure, and five of them are complex ions, which we calculated in salts of our own choice."]}, "run_times": {"this_property": ["r²SCAN single point with electric field gradients (6 atoms, 3,888 k-points): 65 s on 4 vCPUs (Intel Xeon).", "r²SCAN single point with electric field gradients on a coarser k-mesh as a check (6 atoms, 1,920 k-points): 28 s on 4 vCPUs (Intel Xeon).", "r²SCAN single point (6 atoms, 864 k-points): 23 s on 4 vCPUs (AMD EPYC).", "Together these used 7.7 vCPU-minutes."]}}